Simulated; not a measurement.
{"material": "amorphous Ca₀.₅Sn₀.₅O₁.₀₉N₀.₂₇ on GaN", "family": "amorphous insulators on GaN and silicon carbide", "design": {"channel": "GaN", "host": "Ca", "guest": "Sn", "share": 0.5, "nitrogen": 0.2}, "what": "one periodic stack of amorphous Ca₀.₅Sn₀.₅O₁.₀₉N₀.₂₇ and GaN(0001), with two interfaces", "formula": "Ca26Ga120Sn26H18N136O63", "method": "Quenched from the melt with the learned potential PET-MAD, and partly relaxed in r²SCAN with the channel's inner planes held. The barriers use this stack's line-up, HSE06 edges for the channel, and dielectric-dependent PBE0 edges for the vibrating glass. The channel is two mirrored halves, whose backs are capped with hydrogen and face each other across a gap.", "check_against_measurements": {"summary": "Barriers for holes were compared with 18 photoemission values from three groups, mostly of simple oxides on GaN. A change of insulator within one group's values was 0.63 eV off, against 1.03 eV for predicting no change, but among the metal oxides alone it was hardly better than predicting no change. Barriers for electrons failed the same check (1.6 eV off, no better than no change), and oxynitrides, the interface's own dipole and the other properties are unchecked.", "properties": {"barrier for holes": {"bar": "missed, with an error in a change of 0.63 eV, where 0.5 was allowed and predicting no change gives 1.03", "least_change_taken_as_resolved": "0.65 eV"}}, "failed": {"barrier for electrons": "an error in a change of 1.63 eV, against a bar of 0.50 and 1.60 for predicting no change"}}, "caveats": ["By our own rule, a cell is partly crystallised if its cations' strongest Bragg peak is over half a perfect crystal's. Glassy ones have 0.15 to 0.4 of it, and some lie between.", "The hybrid's gaps of these glasses can miss those of real films by about 2 eV either way. Silica's is 9.9 eV against a measured 8.9 (Afanas'ev and Stesmans, 2000), and MgO's barriers on GaN are 2.3 eV for holes and 0.1 for electrons, against a measured 1.2 and 2.8 (Supardan and colleagues, 2019)."], "caution": "Some of these results are doubtful; see the notes after them.", "quench_ps": 13.8, "partly_crystallised": false, "strongest_bragg_peak_of_the_cations": 0.206, "barriers_ev": {"electrons": -0.292, "holes": -0.427}, "r2scan_gap_at_one_k_point_ev": 0.86, "largest_force_left_ev_angstrom": 0.086, "structure_from_learned_potential": {"lattice_angstrom": [[9.567, 5.524, 0.0], [-9.567, 5.524, 0.0], [0.0, 0.0, 51.484]], "sites_fractional": [["Ga", 0.9993, 0.5002, 0.5382], ["Ga", 0.1855, 0.8444, 0.5452], ["Ga", 0.9963, 0.9991, 0.5489], ["Ga", 0.172, 0.3339, 0.5465], ["Ga", 0.334, 0.6596, 0.5468], ["Ga", 0.3322, 0.1587, 0.546], ["Ga", 0.5019, 0.4987, 0.5415], ["Ga", 0.6636, 0.8356, 0.5434], ["Ga", 0.4785, 0.99, 0.5445], ["Ga", 0.6662, 0.332, 0.5456], ["Ga", 0.833, 0.6744, 0.5479], ["Ga", 0.8299, 0.1624, 0.545], ["N", 0.1696, 0.6673, 0.5338], ["N", 0.3318, 0.0045, 0.5281], ["N", 0.1643, 0.1636, 0.5346], ["N", 0.3322, 0.4981, 0.5318], ["N", 0.4921, 0.8297, 0.5326], ["N", 0.4996, 0.3272, 0.5324], ["N", 0.6701, 0.6707, 0.5319], ["N", 0.836, 0.0008, 0.5325], ["N", 0.6592, 0.1596, 0.5343], ["N", 0.8325, 0.5044, 0.5334], ["N", 0.0072, 0.8359, 0.5356], ["N", 0.001, 0.3325, 0.5329], ["Ga", 0.1697, 0.6695, 0.4943], ["Ga", 0.3334, 0.0012, 0.4923], ["Ga", 0.1664, 0.1652, 0.4958], ["Ga", 0.3325, 0.4998, 0.4943], ["Ga", 0.4987, 0.833, 0.4946], ["Ga", 0.4989, 0.3306, 0.4945], ["Ga", 0.6679, 0.6678, 0.4943], ["Ga", 0.8348, 0.0001, 0.4947], ["Ga", 0.6649, 0.1651, 0.4952], ["Ga", 0.8311, 0.5011, 0.4943], ["Ga", 0.0016, 0.8346, 0.4961], ["Ga", 0.0008, 0.3313, 0.4941], ["N", 0.0, 0.5, 0.4821], ["N", 0.1667, 0.8333, 0.4821], ["N", 0.0, 0.0, 0.4821], ["N", 0.1667, 0.3333, 0.4821], ["N", 0.3333, 0.6667, 0.4821], ["N", 0.3333, 0.1667, 0.4821], ["N", 0.5, 0.5, 0.4821], ["N", 0.6667, 0.8333, 0.4821], ["N", 0.5, 0.0, 0.4821], ["N", 0.6667, 0.3333, 0.4821], ["N", 0.8333, 0.6667, 0.4821], ["N", 0.8333, 0.1667, 0.4821], ["Ga", 0.0, 0.5, 0.4441], ["Ga", 0.1667, 0.8333, 0.4441], ["Ga", 0.0, 0.0, 0.4441], ["Ga", 0.1667, 0.3333, 0.4441], ["Ga", 0.3333, 0.6667, 0.4441], ["Ga", 0.3333, 0.1667, 0.4441], ["Ga", 0.5, 0.5, 0.4441], ["Ga", 0.6667, 0.8333, 0.4441], ["Ga", 0.5, 0.0, 0.4441], ["Ga", 0.6667, 0.3333, 0.4441], ["Ga", 0.8333, 0.6667, 0.4441], ["Ga", 0.8333, 0.1667, 0.4441], ["N", 0.1667, 0.6667, 0.4316], ["N", 0.3333, 1.0, 0.4316], ["N", 0.1667, 0.1667, 0.4316], ["N", 0.3333, 0.5, 0.4316], ["N", 0.5, 0.8333, 0.4316], ["N", 0.5, 0.3333, 0.4316], ["N", 0.6667, 0.6667, 0.4316], ["N", 0.8333, 1.0, 0.4316], ["N", 0.6667, 0.1667, 0.4316], ["N", 0.8333, 0.5, 0.4316], ["N", 0.0, 0.8333, 0.4316], ["N", 1.0, 0.3333, 0.4316], ["Ga", 0.1667, 0.6667, 0.3936], ["Ga", 0.3333, 1.0, 0.3936], ["Ga", 0.1667, 0.1667, 0.3936], ["Ga", 0.3333, 0.5, 0.3936], ["Ga", 0.5, 0.8333, 0.3936], ["Ga", 0.5, 0.3333, 0.3936], ["Ga", 0.6667, 0.6667, 0.3936], ["Ga", 0.8333, 1.0, 0.3936], ["Ga", 0.6667, 0.1667, 0.3936], ["Ga", 0.8333, 0.5, 0.3936], ["Ga", 0.0, 0.8333, 0.3936], ["Ga", 1.0, 0.3333, 0.3936], ["N", 0.0, 0.5, 0.3812], ["N", 0.1667, 0.8333, 0.3812], ["N", 0.0, 0.0, 0.3812], ["N", 0.1667, 0.3333, 0.3812], ["N", 0.3333, 0.6667, 0.3812], ["N", 0.3333, 0.1667, 0.3812], ["N", 0.5, 0.5, 0.3812], ["N", 0.6667, 0.8333, 0.3812], ["N", 0.5, 0.0, 0.3812], ["N", 0.6667, 0.3333, 0.3812], ["N", 0.8333, 0.6667, 0.3812], ["N", 0.8333, 0.1667, 0.3812], ["Ga", 0.0, 0.5, 0.3432], ["Ga", 0.1667, 0.8333, 0.3432], ["Ga", 0.0, 0.0, 0.3432], ["Ga", 0.1667, 0.3333, 0.3432], ["Ga", 0.3333, 0.6667, 0.3432], ["Ga", 0.3333, 0.1667, 0.3432], ["Ga", 0.5, 0.5, 0.3432], ["Ga", 0.6667, 0.8333, 0.3432], ["Ga", 0.5, 0.0, 0.3432], ["Ga", 0.6667, 0.3333, 0.3432], ["Ga", 0.8333, 0.6667, 0.3432], ["Ga", 0.8333, 0.1667, 0.3432], ["N", 0.1667, 0.6667, 0.3308], ["N", 0.3333, 1.0, 0.3308], ["N", 0.1667, 0.1667, 0.3308], ["N", 0.3333, 0.5, 0.3308], ["N", 0.5, 0.8333, 0.3308], ["N", 0.5, 0.3333, 0.3308], ["N", 0.6667, 0.6667, 0.3308], ["N", 0.8333, 1.0, 0.3308], ["N", 0.6667, 0.1667, 0.3308], ["N", 0.8333, 0.5, 0.3308], ["N", 0.0, 0.8333, 0.3308], ["N", 1.0, 0.3333, 0.3308], ["H", 0.3333, 1.0, 0.3109], ["H", 0.1667, 0.1667, 0.3109], ["H", 0.3333, 0.5, 0.3109], ["H", 0.5, 0.8333, 0.3109], ["H", 0.6667, 0.6667, 0.3109], ["H", 0.6667, 0.1667, 0.3109], ["H", 0.8333, 0.5, 0.3109], ["H", 0.0, 0.8333, 0.3109], ["H", 1.0, 0.3333, 0.3109], ["Ga", 0.9973, 0.4981, 0.9977], ["Ga", 0.1632, 0.8362, 0.0002], ["Ga", 0.995, 0.999, 0.0002], ["Ga", 0.1665, 0.3331, 0.9983], ["Ga", 0.3323, 0.664, 0.9988], ["Ga", 0.3324, 0.1656, 0.0067], ["Ga", 0.5018, 0.5017, 0.0014], ["Ga", 0.6631, 0.8302, 0.9991], ["Ga", 0.4981, 0.9947, 0.9985], ["Ga", 0.6687, 0.3339, 0.9997], ["Ga", 0.8339, 0.6649, 0.0007], ["Ga", 0.8287, 0.1633, 0.9993], ["N", 0.1663, 0.6681, 0.0112], ["N", 0.3342, 0.999, 0.0126], ["N", 0.1641, 0.1649, 0.0122], ["N", 0.3322, 0.4985, 0.0122], ["N", 0.4972, 0.8299, 0.0122], ["N", 0.5004, 0.3326, 0.013], ["N", 0.6676, 0.668, 0.0129], ["N", 0.829, 0.9979, 0.0123], ["N", 0.6624, 0.164, 0.0117], ["N", 0.8332, 0.4975, 0.0129], ["N", 0.9979, 0.8351, 0.0131], ["N", 0.9979, 0.33, 0.0115], ["Ga", 0.1664, 0.666, 0.0495], ["Ga", 0.3338, 0.9979, 0.051], ["Ga", 0.1644, 0.1667, 0.0509], ["Ga", 0.3328, 0.5001, 0.0501], ["Ga", 0.4997, 0.8325, 0.05], ["Ga", 0.5022, 0.3349, 0.0513], ["Ga", 0.6676, 0.6679, 0.0505], ["Ga", 0.8322, 0.9996, 0.0502], ["Ga", 0.6663, 0.1662, 0.0499], ["Ga", 0.8342, 0.4998, 0.0503], ["Ga", 0.9996, 0.8335, 0.0506], ["Ga", 0.9995, 0.3332, 0.0495], ["N", 0.0, 0.5, 0.0629], ["N", 0.1667, 0.8333, 0.0629], ["N", 0.0, 0.0, 0.0629], ["N", 0.1667, 0.3333, 0.0629], ["N", 0.3333, 0.6667, 0.0629], ["N", 0.3333, 0.1667, 0.0629], ["N", 0.5, 0.5, 0.0629], ["N", 0.6667, 0.8333, 0.0629], ["N", 0.5, 0.0, 0.0629], ["N", 0.6667, 0.3333, 0.0629], ["N", 0.8333, 0.6667, 0.0629], ["N", 0.8333, 0.1667, 0.0629], ["Ga", 0.0, 0.5, 0.1009], ["Ga", 0.1667, 0.8333, 0.1009], ["Ga", 0.0, 0.0, 0.1009], ["Ga", 0.1667, 0.3333, 0.1009], ["Ga", 0.3333, 0.6667, 0.1009], ["Ga", 0.3333, 0.1667, 0.1009], ["Ga", 0.5, 0.5, 0.1009], ["Ga", 0.6667, 0.8333, 0.1009], ["Ga", 0.5, 0.0, 0.1009], ["Ga", 0.6667, 0.3333, 0.1009], ["Ga", 0.8333, 0.6667, 0.1009], ["Ga", 0.8333, 0.1667, 0.1009], ["N", 0.1667, 0.6667, 0.1133], ["N", 0.3333, 1.0, 0.1133], ["N", 0.1667, 0.1667, 0.1133], ["N", 0.3333, 0.5, 0.1133], ["N", 0.5, 0.8333, 0.1133], ["N", 0.5, 0.3333, 0.1133], ["N", 0.6667, 0.6667, 0.1133], ["N", 0.8333, 1.0, 0.1133], ["N", 0.6667, 0.1667, 0.1133], ["N", 0.8333, 0.5, 0.1133], ["N", 0.0, 0.8333, 0.1133], ["N", 1.0, 0.3333, 0.1133], ["Ga", 0.1667, 0.6667, 0.1513], ["Ga", 0.3333, 1.0, 0.1513], ["Ga", 0.1667, 0.1667, 0.1513], ["Ga", 0.3333, 0.5, 0.1513], ["Ga", 0.5, 0.8333, 0.1513], ["Ga", 0.5, 0.3333, 0.1513], ["Ga", 0.6667, 0.6667, 0.1513], ["Ga", 0.8333, 1.0, 0.1513], ["Ga", 0.6667, 0.1667, 0.1513], ["Ga", 0.8333, 0.5, 0.1513], ["Ga", 0.0, 0.8333, 0.1513], ["Ga", 1.0, 0.3333, 0.1513], ["N", 0.0, 0.5, 0.1638], ["N", 0.1667, 0.8333, 0.1638], ["N", 0.0, 0.0, 0.1638], ["N", 0.1667, 0.3333, 0.1638], ["N", 0.3333, 0.6667, 0.1638], ["N", 0.3333, 0.1667, 0.1638], ["N", 0.5, 0.5, 0.1638], ["N", 0.6667, 0.8333, 0.1638], ["N", 0.5, 0.0, 0.1638], ["N", 0.6667, 0.3333, 0.1638], ["N", 0.8333, 0.6667, 0.1638], ["N", 0.8333, 0.1667, 0.1638], ["Ga", 0.0, 0.5, 0.2018], ["Ga", 0.1667, 0.8333, 0.2018], ["Ga", 0.0, 0.0, 0.2018], ["Ga", 0.1667, 0.3333, 0.2018], ["Ga", 0.3333, 0.6667, 0.2018], ["Ga", 0.3333, 0.1667, 0.2018], ["Ga", 0.5, 0.5, 0.2018], ["Ga", 0.6667, 0.8333, 0.2018], ["Ga", 0.5, 0.0, 0.2018], ["Ga", 0.6667, 0.3333, 0.2018], ["Ga", 0.8333, 0.6667, 0.2018], ["Ga", 0.8333, 0.1667, 0.2018], ["N", 0.1667, 0.6667, 0.2142], ["N", 0.3333, 1.0, 0.2142], ["N", 0.1667, 0.1667, 0.2142], ["N", 0.3333, 0.5, 0.2142], ["N", 0.5, 0.8333, 0.2142], ["N", 0.5, 0.3333, 0.2142], ["N", 0.6667, 0.6667, 0.2142], ["N", 0.8333, 1.0, 0.2142], ["N", 0.6667, 0.1667, 0.2142], ["N", 0.8333, 0.5, 0.2142], ["N", 0.0, 0.8333, 0.2142], ["N", 1.0, 0.3333, 0.2142], ["H", 0.3333, 1.0, 0.234], ["H", 0.1667, 0.1667, 0.234], ["H", 0.3333, 0.5, 0.234], ["H", 0.5, 0.8333, 0.234], ["H", 0.6667, 0.6667, 0.234], ["H", 0.6667, 0.1667, 0.234], ["H", 0.8333, 0.5, 0.234], ["H", 0.0, 0.8333, 0.234], ["H", 1.0, 0.3333, 0.234], ["N", 0.8499, 0.8427, 0.9183], ["O", 0.4309, 0.3318, 0.6206], ["Ca", 0.4776, 0.8551, 0.6021], ["O", 0.9252, 0.1427, 0.9141], ["Ca", 0.8051, 0.202, 0.8092], ["Ca", 0.6318, 0.1625, 0.9385], ["Sn", 0.4807, 0.8219, 0.9398], ["O", 0.0404, 0.5698, 0.7881], ["O", 0.5337, 0.1484, 0.6774], ["O", 0.8264, 0.6975, 0.5836], ["Ca", 0.6753, 0.8753, 0.7102], ["Ca", 0.2036, 0.8049, 0.7958], ["N", 0.2566, 0.0298, 0.6404], ["Ca", 0.7674, 0.0677, 0.8836], ["Sn", 0.766, 0.831, 0.6041], ["O", 0.3393, 0.8178, 0.9152], ["Ca", 0.5642, 0.4525, 0.8275], ["Sn", 0.598, 0.6744, 0.8886], ["N", 0.0962, 0.0441, 0.7615], ["Ca", 0.001, 0.3162, 0.9433], ["O", 0.7428, 0.8561, 0.7529], ["Sn", 0.265, 0.8769, 0.6607], ["Sn", 0.7664, 0.2565, 0.6042], ["N", 0.4665, 0.2311, 0.8508], ["Sn", 0.897, 0.9188, 0.7785], ["Sn", 0.3472, 0.7902, 0.7269], ["O", 0.581, 0.6606, 0.6177], ["N", 0.56, 0.2584, 0.7265], ["O", 0.1017, 0.2972, 0.7274], ["Ca", 0.2924, 0.4732, 0.7061], ["Ca", 0.2789, 0.2655, 0.6563], ["O", 0.9766, 0.9958, 0.9637], ["Sn", 0.0231, 0.5486, 0.7014], ["O", 0.7463, 0.4962, 0.6458], ["O", 0.3646, 0.8245, 0.7652], ["O", 0.5136, 0.4972, 0.869], ["O", 0.7195, 0.4054, 0.8024], ["Sn", 0.4377, 0.0635, 0.8316], ["Ca", 0.3566, 0.4666, 0.9404], ["O", 0.1782, 0.3271, 0.9634], ["Sn", 0.8744, 0.5901, 0.7889], ["O", 0.3344, 0.6431, 0.5831], ["Ca", 0.8228, 0.7252, 0.7236], ["O", 0.9685, 0.9866, 0.5858], ["Ca", 0.5245, 0.8062, 0.8294], ["O", 0.8114, 0.1465, 0.9631], ["O", 0.7652, 0.5399, 0.7552], ["O", 0.3362, 0.8553, 0.8387], ["N", 0.7621, 0.2317, 0.7619], ["O", 0.5066, 0.4839, 0.576], ["N", 0.7674, 0.7018, 0.9108], ["O", 0.4859, 0.9791, 0.963], ["O", 0.6444, 0.9698, 0.9193], ["O", 0.8698, 0.2391, 0.8505], ["O", 0.1594, 0.8654, 0.965], ["Sn", 0.2546, 0.1833, 0.7853], ["Sn", 0.6368, 0.3308, 0.7644], ["Ca", 0.1401, 0.5549, 0.6341], ["N", 0.936, 0.7862, 0.7999], ["Sn", 0.3757, 0.4945, 0.6], ["O", 0.676, 0.8318, 0.8621], ["Sn", 0.3947, 0.0992, 0.7071], ["O", 0.0208, 0.814, 0.8619], ["Ca", 0.9435, 0.2761, 0.6685], ["O", 0.1273, 0.4982, 0.6768], ["O", 0.869, 0.3452, 0.7046], ["O", 0.7332, 0.7334, 0.6801], ["O", 0.926, 0.9616, 0.7084], ["O", 0.741, 0.0674, 0.6823], ["O", 0.7, 0.3554, 0.5813], ["Ca", 0.0905, 0.8863, 0.6063], ["O", 0.8987, 0.8258, 0.6326], ["O", 0.5427, 0.3851, 0.9183], ["Sn", 0.6807, 0.5132, 0.9464], ["N", 0.9013, 0.6273, 0.6964], ["N", 0.3231, 0.9276, 0.5759], ["O", 0.46, 0.3355, 0.7804], ["O", 0.1951, 0.3426, 0.5821], ["Ca", 0.6603, 0.5024, 0.6069], ["Sn", 0.7061, 0.1882, 0.7219], ["Sn", 0.5775, 0.3499, 0.8819], ["N", 0.7647, 0.4985, 0.8634], ["Sn", 0.9892, 0.8358, 0.9457], ["O", 0.0548, 0.7625, 0.9153], ["N", 0.2681, 0.8872, 0.7029], ["O", 0.6655, 0.3408, 0.9638], ["Sn", 0.875, 0.6811, 0.6599], ["N", 0.5824, 0.1153, 0.6199], ["O", 0.4682, 0.659, 0.9153], ["Ca", 0.8863, 0.8682, 0.8396], ["O", 0.2938, 0.4831, 0.6342], ["O", 0.446, 0.705, 0.7093], ["O", 0.078, 0.7218, 0.6458], ["Sn", 0.9102, 0.6675, 0.8873], ["O", 0.34, 0.6585, 0.9623], ["O", 0.2962, 0.0486, 0.8039], ["Ca", 0.0214, 0.1935, 0.6082], ["N", 0.3143, 0.0616, 0.5795], ["Ca", 0.2211, 0.7993, 0.8808], ["Sn", 0.866, 0.3869, 0.8701], ["Sn", 0.413, 0.5205, 0.7761], ["O", 0.2557, 0.1643, 0.7028], ["O", 0.505, 0.6123, 0.8096], ["O", 0.9334, 0.3468, 0.6265], ["Sn", 0.5953, 0.0189, 0.6542], ["O", 0.5803, 0.0327, 0.8125], ["O", 0.5648, 0.983, 0.7275], ["O", 0.0263, 0.5544, 0.8856], ["O", 0.1602, 0.5934, 0.7305], ["Ca", 0.6204, 0.4064, 0.6827], ["O", 0.7068, 0.2581, 0.8947], ["O", 0.0091, 0.4937, 0.9628], ["Sn", 0.4116, 0.1458, 0.6147], ["O", 0.0499, 0.1749, 0.6515], ["N", 0.4144, 0.8294, 0.649], ["O", 0.7266, 0.9591, 0.6311], ["Ca", 0.6048, 0.9622, 0.7701], ["O", 0.6521, 0.8366, 0.9628], ["O", 0.4405, 0.4436, 0.681], ["N", 0.849, 0.6627, 0.9646], ["O", 0.219, 0.3432, 0.7891], ["O", 0.654, 0.8654, 0.578], ["O", 0.52, 0.5006, 0.9661], ["Ca", 0.8829, 0.9684, 0.6634], ["Sn", 0.8147, 0.9892, 0.9405], ["Ca", 0.0526, 0.4083, 0.7598], ["O", 0.8308, 0.9983, 0.806], ["Ca", 0.5024, 0.6443, 0.6594], ["O", 0.8537, 0.185, 0.5803], ["Sn", 0.0885, 0.115, 0.7248], ["Ca", 0.1623, 0.6878, 0.9435]]}, "structure_after_r2scan": {"lattice_angstrom": [[9.567, 5.524, 0.0], [-9.567, 5.524, 0.0], [0.0, 0.0, 51.484]], "sites_fractional": [["Ga", 0.0005, 0.5001, 0.5388], ["Ga", 0.1867, 0.8449, 0.5455], ["Ga", 0.999, 0.0, 0.5483], ["Ga", 0.1732, 0.3348, 0.5475], ["Ga", 0.3366, 0.6614, 0.5474], ["Ga", 0.3336, 0.1592, 0.5461], ["Ga", 0.5031, 0.4995, 0.5423], ["Ga", 0.6644, 0.8357, 0.5428], ["Ga", 0.4793, 0.9895, 0.5449], ["Ga", 0.6675, 0.3325, 0.5465], ["Ga", 0.8343, 0.6745, 0.5477], ["Ga", 0.8311, 0.1635, 0.5451], ["N", 0.1711, 0.6677, 0.534], ["N", 0.3332, 0.0051, 0.5282], ["N", 0.1668, 0.1657, 0.5346], ["N", 0.3335, 0.4988, 0.5322], ["N", 0.4927, 0.8303, 0.5323], ["N", 0.5014, 0.3285, 0.5328], ["N", 0.6708, 0.6702, 0.5318], ["N", 0.8375, 0.0021, 0.5323], ["N", 0.66, 0.1606, 0.5344], ["N", 0.8333, 0.5039, 0.5336], ["N", 0.0083, 0.8359, 0.535], ["N", 0.003, 0.3332, 0.5329], ["Ga", 0.1699, 0.6694, 0.4946], ["Ga", 0.3337, 0.0014, 0.4925], ["Ga", 0.1668, 0.1659, 0.496], ["Ga", 0.3326, 0.4998, 0.4947], ["Ga", 0.4985, 0.8331, 0.4946], ["Ga", 0.4993, 0.3309, 0.4949], ["Ga", 0.6677, 0.6674, 0.4943], ["Ga", 0.8351, 0.0005, 0.4947], ["Ga", 0.6646, 0.1652, 0.4955], ["Ga", 0.8311, 0.501, 0.4946], ["Ga", 0.0017, 0.8346, 0.496], ["Ga", 0.0012, 0.3314, 0.4944], ["N", 0.0, 0.5, 0.4821], ["N", 0.1667, 0.8333, 0.4821], ["N", 0.0, 0.0, 0.4821], ["N", 0.1667, 0.3333, 0.4821], ["N", 0.3333, 0.6667, 0.4821], ["N", 0.3333, 0.1667, 0.4821], ["N", 0.5, 0.5, 0.4821], ["N", 0.6667, 0.8333, 0.4821], ["N", 0.5, 0.0, 0.4821], ["N", 0.6667, 0.3333, 0.4821], ["N", 0.8333, 0.6667, 0.4821], ["N", 0.8333, 0.1667, 0.4821], ["Ga", 0.0, 0.5, 0.4441], ["Ga", 0.1667, 0.8333, 0.4441], ["Ga", 0.0, 0.0, 0.4441], ["Ga", 0.1667, 0.3333, 0.4441], ["Ga", 0.3333, 0.6667, 0.4441], ["Ga", 0.3333, 0.1667, 0.4441], ["Ga", 0.5, 0.5, 0.4441], ["Ga", 0.6667, 0.8333, 0.4441], ["Ga", 0.5, 0.0, 0.4441], ["Ga", 0.6667, 0.3333, 0.4441], ["Ga", 0.8333, 0.6667, 0.4441], ["Ga", 0.8333, 0.1667, 0.4441], ["N", 0.1667, 0.6667, 0.4316], ["N", 0.3333, 1.0, 0.4316], ["N", 0.1667, 0.1667, 0.4316], ["N", 0.3333, 0.5, 0.4316], ["N", 0.5, 0.8333, 0.4316], ["N", 0.5, 0.3333, 0.4316], ["N", 0.6667, 0.6667, 0.4316], ["N", 0.8333, 1.0, 0.4316], ["N", 0.6667, 0.1667, 0.4316], ["N", 0.8333, 0.5, 0.4316], ["N", 0.0, 0.8333, 0.4316], ["N", 1.0, 0.3333, 0.4316], ["Ga", 0.1667, 0.6667, 0.3936], ["Ga", 0.3333, 1.0, 0.3936], ["Ga", 0.1667, 0.1667, 0.3936], ["Ga", 0.3333, 0.5, 0.3936], ["Ga", 0.5, 0.8333, 0.3936], ["Ga", 0.5, 0.3333, 0.3936], ["Ga", 0.6667, 0.6667, 0.3936], ["Ga", 0.8333, 1.0, 0.3936], ["Ga", 0.6667, 0.1667, 0.3936], ["Ga", 0.8333, 0.5, 0.3936], ["Ga", 0.0, 0.8333, 0.3936], ["Ga", 1.0, 0.3333, 0.3936], ["N", 0.0, 0.5, 0.3812], ["N", 0.1667, 0.8333, 0.3812], ["N", 0.0, 0.0, 0.3812], ["N", 0.1667, 0.3333, 0.3812], ["N", 0.3333, 0.6667, 0.3812], ["N", 0.3333, 0.1667, 0.3812], ["N", 0.5, 0.5, 0.3812], ["N", 0.6667, 0.8333, 0.3812], ["N", 0.5, 0.0, 0.3812], ["N", 0.6667, 0.3333, 0.3812], ["N", 0.8333, 0.6667, 0.3812], ["N", 0.8333, 0.1667, 0.3812], ["Ga", 0.0, 0.5, 0.3432], ["Ga", 0.1667, 0.8333, 0.3432], ["Ga", 0.0, 0.0, 0.3432], ["Ga", 0.1667, 0.3333, 0.3432], ["Ga", 0.3333, 0.6667, 0.3432], ["Ga", 0.3333, 0.1667, 0.3432], ["Ga", 0.5, 0.5, 0.3432], ["Ga", 0.6667, 0.8333, 0.3432], ["Ga", 0.5, 0.0, 0.3432], ["Ga", 0.6667, 0.3333, 0.3432], ["Ga", 0.8333, 0.6667, 0.3432], ["Ga", 0.8333, 0.1667, 0.3432], ["N", 0.1667, 0.6667, 0.3308], ["N", 0.3333, 1.0, 0.3308], ["N", 0.1667, 0.1667, 0.3308], ["N", 0.3333, 0.5, 0.3308], ["N", 0.5, 0.8333, 0.3308], ["N", 0.5, 0.3333, 0.3308], ["N", 0.6667, 0.6667, 0.3308], ["N", 0.8333, 1.0, 0.3308], ["N", 0.6667, 0.1667, 0.3308], ["N", 0.8333, 0.5, 0.3308], ["N", 0.0, 0.8333, 0.3308], ["N", 1.0, 0.3333, 0.3308], ["H", 0.3333, 1.0, 0.3109], ["H", 0.1667, 0.1667, 0.3109], ["H", 0.3333, 0.5, 0.3109], ["H", 0.5, 0.8333, 0.3109], ["H", 0.6667, 0.6667, 0.3109], ["H", 0.6667, 0.1667, 0.3109], ["H", 0.8333, 0.5, 0.3109], ["H", 0.0, 0.8333, 0.3109], ["H", 1.0, 0.3333, 0.3109], ["Ga", 0.998, 0.4988, 0.9977], ["Ga", 0.1637, 0.8362, 0.9998], ["Ga", 0.9957, 0.0, 0.0005], ["Ga", 0.1684, 0.3344, 0.9982], ["Ga", 0.3323, 0.665, 0.9984], ["Ga", 0.333, 0.1663, 0.0063], ["Ga", 0.5022, 0.5031, 0.0011], ["Ga", 0.6633, 0.8311, 0.9992], ["Ga", 0.4984, 0.9952, 0.9984], ["Ga", 0.669, 0.3351, 0.9993], ["Ga", 0.8353, 0.6659, 0.0003], ["Ga", 0.8296, 0.1639, 0.9994], ["N", 0.1665, 0.6685, 0.0112], ["N", 0.3344, 0.9996, 0.0124], ["N", 0.165, 0.1659, 0.0124], ["N", 0.3333, 0.5002, 0.0121], ["N", 0.4973, 0.8305, 0.0122], ["N", 0.5008, 0.3338, 0.0128], ["N", 0.6687, 0.669, 0.0128], ["N", 0.8293, 0.9984, 0.0124], ["N", 0.6631, 0.1652, 0.0116], ["N", 0.8336, 0.4981, 0.0128], ["N", 0.9991, 0.836, 0.013], ["N", 0.9993, 0.3308, 0.0115], ["Ga", 0.1665, 0.6661, 0.0494], ["Ga", 0.3338, 0.9979, 0.0508], ["Ga", 0.1646, 0.167, 0.0508], ["Ga", 0.3329, 0.5004, 0.0499], ["Ga", 0.4995, 0.8324, 0.0499], ["Ga", 0.5023, 0.3352, 0.051], ["Ga", 0.6677, 0.6681, 0.0503], ["Ga", 0.832, 0.9997, 0.0502], ["Ga", 0.6663, 0.1665, 0.0497], ["Ga", 0.8342, 0.4998, 0.0502], ["Ga", 0.9996, 0.8333, 0.0505], ["Ga", 0.9997, 0.3333, 0.0494], ["N", 0.0, 0.5, 0.0629], ["N", 0.1667, 0.8333, 0.0629], ["N", 0.0, 0.0, 0.0629], ["N", 0.1667, 0.3333, 0.0629], ["N", 0.3333, 0.6667, 0.0629], ["N", 0.3333, 0.1667, 0.0629], ["N", 0.5, 0.5, 0.0629], ["N", 0.6667, 0.8333, 0.0629], ["N", 0.5, 0.0, 0.0629], ["N", 0.6667, 0.3333, 0.0629], ["N", 0.8333, 0.6667, 0.0629], ["N", 0.8333, 0.1667, 0.0629], ["Ga", 0.0, 0.5, 0.1009], ["Ga", 0.1667, 0.8333, 0.1009], ["Ga", 0.0, 0.0, 0.1009], ["Ga", 0.1667, 0.3333, 0.1009], ["Ga", 0.3333, 0.6667, 0.1009], ["Ga", 0.3333, 0.1667, 0.1009], ["Ga", 0.5, 0.5, 0.1009], ["Ga", 0.6667, 0.8333, 0.1009], ["Ga", 0.5, 0.0, 0.1009], ["Ga", 0.6667, 0.3333, 0.1009], ["Ga", 0.8333, 0.6667, 0.1009], ["Ga", 0.8333, 0.1667, 0.1009], ["N", 0.1667, 0.6667, 0.1133], ["N", 0.3333, 1.0, 0.1133], ["N", 0.1667, 0.1667, 0.1133], ["N", 0.3333, 0.5, 0.1133], ["N", 0.5, 0.8333, 0.1133], ["N", 0.5, 0.3333, 0.1133], ["N", 0.6667, 0.6667, 0.1133], ["N", 0.8333, 1.0, 0.1133], ["N", 0.6667, 0.1667, 0.1133], ["N", 0.8333, 0.5, 0.1133], ["N", 0.0, 0.8333, 0.1133], ["N", 1.0, 0.3333, 0.1133], ["Ga", 0.1667, 0.6667, 0.1513], ["Ga", 0.3333, 1.0, 0.1513], ["Ga", 0.1667, 0.1667, 0.1513], ["Ga", 0.3333, 0.5, 0.1513], ["Ga", 0.5, 0.8333, 0.1513], ["Ga", 0.5, 0.3333, 0.1513], ["Ga", 0.6667, 0.6667, 0.1513], ["Ga", 0.8333, 1.0, 0.1513], ["Ga", 0.6667, 0.1667, 0.1513], ["Ga", 0.8333, 0.5, 0.1513], ["Ga", 0.0, 0.8333, 0.1513], ["Ga", 1.0, 0.3333, 0.1513], ["N", 0.0, 0.5, 0.1638], ["N", 0.1667, 0.8333, 0.1638], ["N", 0.0, 0.0, 0.1638], ["N", 0.1667, 0.3333, 0.1638], ["N", 0.3333, 0.6667, 0.1638], ["N", 0.3333, 0.1667, 0.1638], ["N", 0.5, 0.5, 0.1638], ["N", 0.6667, 0.8333, 0.1638], ["N", 0.5, 0.0, 0.1638], ["N", 0.6667, 0.3333, 0.1638], ["N", 0.8333, 0.6667, 0.1638], ["N", 0.8333, 0.1667, 0.1638], ["Ga", 0.0, 0.5, 0.2018], ["Ga", 0.1667, 0.8333, 0.2018], ["Ga", 0.0, 0.0, 0.2018], ["Ga", 0.1667, 0.3333, 0.2018], ["Ga", 0.3333, 0.6667, 0.2018], ["Ga", 0.3333, 0.1667, 0.2018], ["Ga", 0.5, 0.5, 0.2018], ["Ga", 0.6667, 0.8333, 0.2018], ["Ga", 0.5, 0.0, 0.2018], ["Ga", 0.6667, 0.3333, 0.2018], ["Ga", 0.8333, 0.6667, 0.2018], ["Ga", 0.8333, 0.1667, 0.2018], ["N", 0.1667, 0.6667, 0.2142], ["N", 0.3333, 1.0, 0.2142], ["N", 0.1667, 0.1667, 0.2142], ["N", 0.3333, 0.5, 0.2142], ["N", 0.5, 0.8333, 0.2142], ["N", 0.5, 0.3333, 0.2142], ["N", 0.6667, 0.6667, 0.2142], ["N", 0.8333, 1.0, 0.2142], ["N", 0.6667, 0.1667, 0.2142], ["N", 0.8333, 0.5, 0.2142], ["N", 0.0, 0.8333, 0.2142], ["N", 1.0, 0.3333, 0.2142], ["H", 0.3333, 1.0, 0.234], ["H", 0.1667, 0.1667, 0.234], ["H", 0.3333, 0.5, 0.234], ["H", 0.5, 0.8333, 0.234], ["H", 0.6667, 0.6667, 0.234], ["H", 0.6667, 0.1667, 0.234], ["H", 0.8333, 0.5, 0.234], ["H", 0.0, 0.8333, 0.234], ["H", 1.0, 0.3333, 0.234], ["N", 0.8543, 0.8493, 0.9181], ["O", 0.4322, 0.3369, 0.6212], ["Ca", 0.4968, 0.8587, 0.605], ["O", 0.9243, 0.1446, 0.9144], ["Ca", 0.8126, 0.2037, 0.8117], ["Ca", 0.6348, 0.1638, 0.9388], ["Sn", 0.4798, 0.8219, 0.9397], ["O", 0.0405, 0.5869, 0.7872], ["O", 0.5272, 0.1704, 0.6789], ["O", 0.8285, 0.6954, 0.5833], ["Ca", 0.6832, 0.8943, 0.71], ["Ca", 0.2108, 0.8229, 0.7948], ["N", 0.256, 0.0352, 0.6407], ["Ca", 0.7669, 0.0654, 0.8837], ["Sn", 0.7755, 0.8347, 0.6029], ["O", 0.3404, 0.8184, 0.9147], ["Ca", 0.5362, 0.451, 0.8267], ["Sn", 0.6045, 0.6777, 0.8889], ["N", 0.0975, 0.0731, 0.7623], ["Ca", 0.0044, 0.317, 0.9433], ["O", 0.7489, 0.8732, 0.7529], ["Sn", 0.2623, 0.8825, 0.6618], ["Sn", 0.768, 0.255, 0.6054], ["N", 0.4618, 0.2293, 0.8517], ["Sn", 0.9057, 0.9374, 0.7783], ["Sn", 0.3502, 0.7994, 0.7264], ["O", 0.5851, 0.6706, 0.6182], ["N", 0.5544, 0.2728, 0.7296], ["O", 0.0745, 0.3001, 0.7209], ["Ca", 0.2955, 0.4817, 0.7082], ["Ca", 0.2825, 0.2729, 0.6574], ["O", 0.9789, 0.9982, 0.9642], ["Sn", 0.0218, 0.5531, 0.7019], ["O", 0.7471, 0.4997, 0.6474], ["O", 0.3714, 0.8313, 0.7641], ["O", 0.5148, 0.5018, 0.869], ["O", 0.7137, 0.433, 0.8045], ["Sn", 0.4428, 0.0705, 0.8301], ["Ca", 0.3598, 0.4615, 0.9387], ["O", 0.1835, 0.3293, 0.9633], ["Sn", 0.8746, 0.6062, 0.7893], ["O", 0.3407, 0.6504, 0.5835], ["Ca", 0.8269, 0.74, 0.7244], ["O", 0.9775, 0.9867, 0.5846], ["Ca", 0.5173, 0.8056, 0.8313], ["O", 0.8146, 0.148, 0.9634], ["O", 0.7625, 0.551, 0.7557], ["O", 0.3377, 0.8642, 0.8396], ["N", 0.7546, 0.2514, 0.7667], ["O", 0.5079, 0.4869, 0.5769], ["N", 0.7677, 0.6986, 0.9115], ["O", 0.4866, 0.9802, 0.9631], ["O", 0.6442, 0.971, 0.9196], ["O", 0.8778, 0.2471, 0.8529], ["O", 0.1592, 0.8621, 0.9647], ["Sn", 0.2298, 0.201, 0.7945], ["Sn", 0.6223, 0.3479, 0.7683], ["Ca", 0.1335, 0.5498, 0.6349], ["N", 0.9468, 0.8051, 0.7995], ["Sn", 0.377, 0.4989, 0.6007], ["O", 0.6802, 0.8341, 0.8628], ["Sn", 0.392, 0.1149, 0.7099], ["O", 0.0208, 0.8128, 0.8616], ["Ca", 0.954, 0.275, 0.6733], ["O", 0.1268, 0.5051, 0.6774], ["O", 0.8499, 0.3554, 0.704], ["O", 0.7352, 0.737, 0.6799], ["O", 0.926, 0.9728, 0.7071], ["O", 0.7425, 0.0671, 0.6784], ["O", 0.6995, 0.354, 0.5824], ["Ca", 0.0981, 0.8895, 0.6065], ["O", 0.9053, 0.8245, 0.6323], ["O", 0.5425, 0.3921, 0.9178], ["Sn", 0.6815, 0.5177, 0.946], ["N", 0.9195, 0.6525, 0.6973], ["N", 0.3249, 0.9322, 0.5764], ["O", 0.4523, 0.3553, 0.7824], ["O", 0.1944, 0.3447, 0.5832], ["Ca", 0.662, 0.5058, 0.6081], ["Sn", 0.7083, 0.2156, 0.7279], ["Sn", 0.5786, 0.3529, 0.8815], ["N", 0.7718, 0.5004, 0.8657], ["Sn", 0.9897, 0.8392, 0.9458], ["O", 0.0648, 0.7809, 0.9147], ["N", 0.2771, 0.9039, 0.7035], ["O", 0.663, 0.3427, 0.9635], ["Sn", 0.8776, 0.6864, 0.6605], ["N", 0.5829, 0.1205, 0.6213], ["O", 0.4733, 0.661, 0.9155], ["Ca", 0.9019, 0.8872, 0.8393], ["O", 0.3007, 0.4959, 0.635], ["O", 0.4508, 0.72, 0.708], ["O", 0.0827, 0.7247, 0.6462], ["Sn", 0.9139, 0.6725, 0.8882], ["O", 0.3373, 0.6597, 0.962], ["O", 0.335, 0.0631, 0.7987], ["Ca", 0.0105, 0.1834, 0.6096], ["N", 0.3196, 0.0669, 0.5797], ["Ca", 0.2289, 0.8237, 0.8807], ["Sn", 0.8686, 0.3877, 0.8737], ["Sn", 0.4277, 0.5384, 0.7728], ["O", 0.2539, 0.1773, 0.704], ["O", 0.4963, 0.6223, 0.8086], ["O", 0.9312, 0.3438, 0.6282], ["Sn", 0.5827, 0.0447, 0.6581], ["O", 0.5911, 0.0327, 0.815], ["O", 0.5828, 0.0081, 0.7277], ["O", 0.0233, 0.5506, 0.8915], ["O", 0.1648, 0.6039, 0.73], ["Ca", 0.6236, 0.4214, 0.6851], ["O", 0.7015, 0.2542, 0.8958], ["O", 0.0086, 0.4924, 0.9629], ["Sn", 0.4124, 0.1509, 0.6151], ["O", 0.0563, 0.1811, 0.6522], ["N", 0.422, 0.8458, 0.6513], ["O", 0.7673, 0.9825, 0.6247], ["Ca", 0.6071, 0.9679, 0.7715], ["O", 0.6518, 0.8381, 0.9631], ["O", 0.4411, 0.4534, 0.6824], ["N", 0.8513, 0.6624, 0.9643], ["O", 0.2222, 0.3894, 0.7791], ["O", 0.6556, 0.8606, 0.577], ["O", 0.5212, 0.5052, 0.9658], ["Ca", 0.8816, 0.9717, 0.6615], ["Sn", 0.8145, 0.9887, 0.9405], ["Ca", 0.0616, 0.4276, 0.761], ["O", 0.8376, 0.011, 0.8065], ["Ca", 0.5039, 0.6525, 0.6608], ["O", 0.8575, 0.1942, 0.5799], ["Sn", 0.0821, 0.1273, 0.7254], ["Ca", 0.1561, 0.6821, 0.9412]]}, "definitions": "The barrier for holes is the channel's valence edge less the insulator's, and that for electrons is the insulator's conduction edge less the channel's. By our own rule, the glass's valence edge passes over one filled level for every 20 anions, which in oxides usually puts it 0.2 to 0.7 eV under the highest, and with nitrogen can put it further. Its conduction edge passes over up to as many empty levels that are spread over fewer than ten atoms.", "notes_on_the_results": {"known_limit": "Against 12 measured cases on GaN and SiC, ten of this method's conduction edges were within about 0.8 eV, as often high as low. MgO's was about 3 eV too low, and that of an oxide of Al and Ti 1.5 eV too high. So a change in the barrier for electrons between insulators was no better than predicting none. "}, "run_times": ["r²SCAN and HSE06 on the channel's crystal (4 atoms): 11 s on 16 vCPUs (Intel Xeon).", "melt, quench and vibrations of the glass with PET-MAD, 6 runs (113 atoms): 932 to 2,906 s each on 4 vCPUs (AMD EPYC, Intel Xeon).", "r²SCAN relaxation of the glass in the DFT code, 5 runs (113 atoms): 173 to 2,015 s each on 16 vCPUs (Intel Xeon).", "levels of the glass in the DFT code, once with HSE06 and twice with dielectric-dependent PBE0, 4 runs (113 atoms): 506 to 1,066 s each on 16 vCPUs (Intel Xeon).", "r²SCAN relaxation of the glass in the DFT code, with no result: 628 s on 16 vCPUs (Intel Xeon).", "melt and quench of the insulator on the channel with PET-MAD, 10 runs (299 atoms): 781 to 2,345 s each on 16 vCPUs (AMD EPYC, Intel Xeon).", "r²SCAN relaxation of the stack in the DFT code, 10 runs (389 atoms): 481 to 2,051 s each on 16 vCPUs (Intel Xeon)."]}